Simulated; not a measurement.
{"what": "Modifying a surface, as before an etch: added HF, on bare rutile SnO₂(110)", "coverage": "1 HF molecule in the cell, which is 0.8 per nm², or 1/6 for each (1×1) cell of the unreconstructed face", "series": "The coverage changes, through 1, 2, 3, 4, 6 and 9 in the cell.", "method": "Plane-wave PAW DFT in our DFT code, with a smooth cutoff centred on 570 eV, a Γ-centred 2×2 mesh, a dipole correction, and Gaussian smearing of 0.02 eV, extrapolated to zero. Slabs and gases were relaxed in r²SCAN+rVV10. RPBE, rev-vdW-DF2 and HSE06 are single points on the r²SCAN+rVV10 structures and lattice, and of those only rev-vdW-DF2 has dispersion. The cell keeps the untreated lattice, so a modified layer can be strained. Energies have no zero-point, thermal or spin–orbit terms, and none is a barrier. Each slab's energy had a search for lower electronic states, spin-polarised ones included (a lighter one in HSE06). Each gas is the lowest of a few shapes, in each functional's own lowest spin, which needn't be the measured ground state.", "starting_surface": "Sn₄₈O₉₆, over 128.8 Å². The slab was cut from the bulk crystal, with 4 trilayers, of which the lowest 2 are held. Its back is bare and relaxed. Binding on this face changes with the number of layers. On the bare slab, split water is bound about 0.1 eV (6%) more weakly than with five or six.", "search": "Basin hopping with short anneals, on the learned potentials PET-MAD-XS and PET-MAD-S (1.6), which have no spin, tried 4,050 structures, with the added atoms on the surface, in its bonds and beneath it. The lowest structures with other added elements were also tried here, first on a learned potential. The surface's own atoms could move, but none was added or lost. A structure didn't count if a molecule had come off (but for a hydride that hydrogen bonds hold), if two like added atoms had bonded, if one lay among the held atoms, or if it stood over 6 Å above the starting top. DFT calculated 4 of them and relaxed 3, with PET-MAD-S choosing the optimiser's steps. The lowest in this cell needn't be the real surface's form, nor one that it can reach.", "known_errors": "This surface's values haven't been checked against measurements. On elemental metals, r²SCAN+rVV10 overbound 14 measured adatoms by a mean 12% of their bonds (0.41 eV), and RPBE erred by 5%. Against nine measured enthalpies of reactions among main-group gases, the bare electronic energies were off by a mean 2% (0.16 eV) in r²SCAN+rVV10, 8% in RPBE, 5% in rev-vdW-DF2 and 2% in HSE06. Against four of tungsten's fluorides, which also lack spin–orbit coupling, r²SCAN+rVV10 overbound by a mean 7% (0.9 eV). Removal energies haven't been checked against measurements, and aren't etch rates. They can jump by several eV between coverages, with how well the hole heals. Of about 1,600 whose remaining atoms another calculation also reached, a fifth were over 10% lower with the rest in its lowest known form. RPBE's removal energies can be far below the others'. In one test each on Si, TiN and HfO₂, relaxing the slabs in RPBE at its own volume raised them by 1, 5 and 19% (up to 0.65 eV), which closed under a fifth of that difference. A second search, twice as hard and from another seed, ended over 0.05 eV a cell above or below the first in 3 of 78 plain overlayers, and in 33 of 76 rebuilt layers. Those 33 differed by a median 3% of the mean reaction energy (0.04 eV), and four by over 10%. On the same structures and one k-point, VASP differed from our DFT code by a mean 0.7% in both 173 reaction energies (0.01 eV) and 100 removal energies (0.03 eV).", "lowest_structure_in_r²SCAN+rVV10": "The added atoms lie on the surface, and break none of its back bonds. Still whole: 0 of the 1 HF.", "reaction_energies_eV (negative is downhill)": [{"reaction": "HF(g) → HF(surface, split or whole)", "mean_from_the_starting_surface": {"r²SCAN+rVV10": -2.29, "RPBE": -1.49, "rev-vdW-DF2": -1.93, "HSE06": -2.0}, "methods_on_its_sign": "they agree"}], "the_modified_layer": {"about": "All in r²SCAN+rVV10, as means over each group. For the surface's own atoms, two numbers are the values before and after the modification. Bonds are judged by distance. A back bond joins two of the starting surface's atoms, other than H and terminal groups, and counts as broken once it's 25% longer or another atom has gone into it. ICOHP (more negative for a stronger covalent bond, and not a bond energy) and the bond order ICOBI come from our DFT code's own, still provisional projection, and compare only between bonds of the same elements. Bader's charges are left out where their basins are in doubt. Löwdin's depend on the projection, and show only trends.", "added_atoms": [{"atoms": "1 F, bonded to 1 Sn", "height_over_those_Å": 1.91, "Bader_charge_e": -0.75, "Löwdin_charge_e": -0.55, "F–Sn": {"length_Å": 1.955, "ICOHP_eV": -5.35, "ICOBI": 0.51}}, {"atoms": "1 H, bonded to 1 O", "height_over_those_Å": 0.53, "Bader_charge_e": 0.64, "Löwdin_charge_e": 0.43, "H–O": {"length_Å": 0.979, "ICOHP_eV": -9.2, "ICOBI": 0.75}}], "lowest_and_highest_added_atom_over_the_starting_top_Å": [0.51, 0.53], "mean_distance_to_the_nearest_like_added_atom_Å": {"F": 11.71, "H": 11.71}, "the_surface's_atoms": [{"atoms": "1 O, bonded to 1 H of the added atoms", "rise_Å": 0.0, "Bader_charge_e": [-1.22, -1.26], "change_of_Löwdin_charge_e": 0.1, "back_bonds_an_atom": {"before": 2.0, "kept": 2.0}, "kept_back_bonds": {"to": "Sn", "length_Å": [1.978, 2.114], "ICOHP_eV": [-6.07, -4.13], "ICOBI": [0.688, 0.445]}}, {"atoms": "1 Sn, bonded to 1 F of the added atoms", "rise_Å": 0.18, "Bader_charge_e": [2.53, 2.64], "change_of_Löwdin_charge_e": 0.04, "back_bonds_an_atom": {"before": 5.0, "kept": 5.0}, "kept_back_bonds": {"to": "O", "length_Å": [2.035, 2.081], "ICOHP_eV": [-5.0, -4.47], "ICOBI": [0.572, 0.477]}}], "broken_back_bonds_in_the_cell": 0}, "levels_eV": {"about": "The edges are the highest filled and lowest empty levels on the mesh, from the vacuum over the top face. The whole slab's are often states of its untreated back, so the upper half's take only levels with a third or more of their weight above about the starting slab's middle, and can jump by 1 eV or more as a level crosses that share. They are a thin slab's, which may be surface states, and aren't the bulk's ionisation energy or electron affinity.", "edges": {"r²SCAN+rVV10": {"before": {"whole_slab": [-7.85, -6.41], "upper_half": [-7.85, -6.41]}, "after": {"whole_slab": [-7.88, -6.41], "upper_half": [-7.89, -6.41]}}, "HSE06": {"before": {"whole_slab": [-8.66, -6.23], "upper_half": [-8.66, -6.23]}, "after": {"whole_slab": [-8.69, -6.23], "upper_half": [-8.71, -6.23]}}}, "rise_of_the_vacuum_level_over_the_held_atoms'_potential": {"r²SCAN+rVV10": 0.03, "RPBE": 0.05, "rev-vdW-DF2": 0.04, "HSE06": 0.03}}, "other_structures": {"others_that_r²SCAN+rVV10_relaxed_to_within_0.01_to_0.2_eV_a_cell": 0, "some_with_other_sites_or_bonds (which needn't be the next lowest)": [{"r²SCAN+rVV10_energy_above_this_one_eV_a_cell": 0.46, "added_atoms": "1 F bonded to 2 Sn; 1 H bonded to 1 O. Broken bonds of the surface's own: 2. New ones: 1."}]}, "structure": {"about": "Relaxed in r²SCAN+rVV10, in Cartesian Å, and without its 102 deepest atoms.", "cell": [[11.709, 0.0, 0.0], [4.018, 10.997, 0.0], [0.0, 0.0, 32.0]], "added": ["H 5.78 2.90 15.42", "F 6.90 1.30 15.40"], "others": ["O 4.02 10.98 14.90", "O 10.50 7.32 14.90", "O 5.31 3.57 14.89", "O 13.10 9.16 14.88", "O 2.64 1.83 14.86", "O 7.85 5.48 14.86", "Sn 1.28 0.91 13.73", "Sn 9.19 6.44 13.73", "Sn 11.77 8.27 13.72", "Sn 14.40 10.11 13.72", "O 5.33 6.28 13.64", "O 2.75 4.48 13.64", "O 7.95 8.15 13.64", "O 11.81 2.66 13.64", "O 12.99 6.52 13.60", "O 3.92 8.36 13.60", "Sn 3.87 2.71 13.60", "Sn 6.61 4.62 13.60", "O 10.54 9.97 13.59", "O 9.21 0.85 13.59", "O 10.38 4.70 13.57", "O 6.52 10.19 13.57", "Sn 7.14 0.94 13.49", "O 5.06 1.04 13.38", "O 7.77 2.94 13.38", "Sn 12.41 4.58 13.31", "Sn 5.94 8.24 13.31", "Sn 3.30 6.44 13.31", "Sn 9.78 2.76 13.30", "Sn 8.55 10.09 13.30", "O 5.19 3.74 12.30", "O 11.70 0.01 12.27", "O 10.47 7.34 12.27", "O 13.11 9.15 12.27", "O 7.86 5.60 12.23", "O 2.52 1.87 12.23", "O 7.17 0.90 11.41", "O 3.32 6.41 11.33", "O 12.41 4.57 11.33", "O 5.95 8.24 11.33", "O 9.82 2.75 11.32", "O 8.55 10.05 11.32"]}, "run_times": ["r²SCAN+rVV10 relaxation of the starting surface in our DFT code, with other functionals' single points (144 atoms): 1,096 s on 16 vCPUs (AMD EPYC).", "r²SCAN+rVV10 relaxations of a gas in our DFT code, with other functionals' single points (2 atoms): 1,851 s on 8 vCPUs (AMD EPYC).", "relaxations with the treatment undone, on the learned potential PET-MAD-S (1.6): 63 s on 16 vCPUs (Intel Xeon).", "HSE06 single points in our DFT code, from r²SCAN+rVV10's states, 2 runs (144 to 146 atoms): 2,691 to 2,772 s each on 32 vCPUs (AMD EPYC 9755).", "basin hopping on the learned potentials PET-MAD-XS and PET-MAD-S (1.6), 2 runs (146 atoms): 1,644 to 1,878 s each on 16 vCPUs (AMD EPYC).", "r²SCAN+rVV10 relaxations of a coverage's candidates in our DFT code, with other functionals' single points (146 atoms): 2,160 s on 16 vCPUs (Intel Xeon).", "relaxations with a learned potential, and not DFT (146 atoms): 1 s on one shared H100.", "a look for atoms to remove, on the learned potential PET-MAD-S (1.6): 2 s on 16 vCPUs (AMD EPYC)."]}